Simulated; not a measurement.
{"formula": "SbP4O12", "space_group": "P2_1", "property": "relaxed structure and formation energy", "method": {"name": "r²SCAN", "program": "dft", "known_error": "On oxides and halides in our tests, it missed measured formation enthalpies by 0.07 eV per atom and volumes by 1% on average. Its competing phases and elements may have used any of our builds. Put on one zero, their energies agreed within 0.13 meV per atom in nine of ten, but about one magnetic run in fifty ended in another state."}, "notes": ["The values with spin–orbit coupling rest on a further run, with no atom moved and the spins started along c. All the others leave it out.", "The hull is built from a list of measured and predicted phases of these elements, in the same method. Most of those were relaxed by a learned potential and then loosely by DFT, which in a few left the potential's cell as it was.", "A label such as P1 counts that element's sites, in the structure's order.", "The formation energy is relative to rhombohedral Sb, black P (measured enthalpies usually start from red P or else from white P, which lies higher) and O₂ molecules.", "r²SCAN can choose the wrong magnetic order, or give one to a crystal that really has none."], "caution": "Some of these results are doubtful; see the notes after them.", "structure": {"cell": {"a": 5.343, "b": 13.606, "c": 7.105, "beta": 101.19}, "sites": [["Sb", "2a", 0.0142, 0.008, 0.0989], ["P", "2a", 0.2793, 0.5778, 0.3265], ["P", "2a", 0.4075, 0.9147, 0.492], ["P", "2a", 0.4781, 0.3603, 0.8824], ["P", "2a", 0.4822, 0.1454, 0.9807], ["O", "2a", 0.1133, 0.5064, 0.1873], ["O", "2a", 0.1432, 0.9482, 0.3892], ["O", "2a", 0.1656, 0.6663, 0.387], ["O", "2a", 0.2152, 0.3827, 0.9171], ["O", "2a", 0.2227, 0.1404, 1.0307], ["O", "2a", 0.3067, 0.5983, 0.8754], ["O", "2a", 0.3161, 0.931, 1.027], ["O", "2a", 0.435, 0.8626, 0.673], ["O", "2a", 0.4375, 0.7564, 0.0348], ["O", "2a", 0.4156, 0.5119, 0.5005], ["O", "2a", 0.4706, 0.351, 0.6619], ["O", "2a", 0.5241, 0.6019, 0.225]], "relaxed_in": "r²SCAN", "before_relaxation": {"source": "a calculated one from the Materials Project", "space_group": "P2_1", "cell": {"a": 5.385, "b": 14.058, "c": 7.387, "beta": 99.19}, "sites": [["Sb", "2a", 0.014, 0, 0.0134], ["P", "2a", 0.2736, 0.583, 0.3882], ["P", "2a", 0.3791, 0.9312, 0.4166], ["P", "2a", 0.473, 0.3602, 0.9359], ["P", "2a", 0.4996, 0.1435, 0.9402], ["O", "2a", 0.1211, 0.5065, 0.2652], ["O", "2a", 0.1325, 0.9652, 0.2974], ["O", "2a", 0.1421, 0.6603, 0.4644], ["O", "2a", 0.2125, 0.3714, 0.9869], ["O", "2a", 0.2335, 0.1293, 0.9786], ["O", "2a", 0.2967, 0.5897, 0.9336], ["O", "2a", 0.325, 0.9217, 0.9532], ["O", "2a", 0.3627, 0.8724, 0.5769], ["O", "2a", 0.4338, 0.7537, 0.0299], ["O", "2a", 0.4527, 0.5263, 0.5456], ["O", "2a", 0.4582, 0.3762, 0.7235], ["O", "2a", 0.4878, 0.6231, 0.2677]]}}, "values": {"formation_energy_eV_per_atom": -2.008, "energy_above_hull_meV_per_atom": 73, "cohesive_energy_eV_per_atom": 4.96, "band_gap_eV": 0.62, "gap_is_direct": false, "least_direct_gap_eV": 1.94, "density_g_per_cm3": 2.87, "volume_Å3_per_atom": 14.9, "magnetic_order": "ferromagnetic", "kind_of_order_is_decided_in_this_method": false, "net_moment_μB_per_formula_unit": 1.0, "formation_energy_with_spin_orbit_eV_per_atom": -2.005, "band_gap_with_spin_orbit_eV": 0.62, "dimensions_of_bonding": 3, "is_polar": true, "nearest_neighbours_Å": {"P–O": 1.45, "Sb–O": 2.02}, "neighbours": {"Sb": "6 O at 2.02 to 2.22 Å [SbO₆ octahedron, uneven bonds, angles 80 to 115°]", "P1, P2, P3 and P4": "4 O at 1.45 to 1.64 Å", "O1, O2, O4, O5, O6 and O7": "1 P at 1.50 to 1.54 Å and 1 Sb at 2.02 to 2.22 Å (P–O–Sb 128 to 139°)", "O3 and O8": "1 P at 1.45 Å", "O9, O10, O11 and O12": "2 P at 1.56 to 1.64 Å (127 to 146° apart)"}, "lowest_mixture_of_other_formulas": [{"formula": "SbP2O7", "space_group": "Pna2_1", "share_of_atoms": 0.588, "formation_energy_eV_per_atom": -2.056, "structure_is_from": "the Materials Project"}, {"formula": "P2O5", "space_group": "Pnma", "share_of_atoms": 0.412, "formation_energy_eV_per_atom": -2.118, "structure_is_from": "the Materials Project"}], "energy_above_that_mixture_meV_per_atom": 73}, "notes_on_the_results": {"notes": ["DFT reaches this structure both by itself and after a learned potential has taken the relaxation's first steps. No distortion of lower symmetry was looked for, except any that an order of spins or orbitals brings, so the crystal may be unstable against one.", "The crystal's relaxation moved far from the starting structure.", "Through its 6 O, Sb shares corners with 6 P. Through their 4 O, P1 and P2 each share corners with 1 Sb and 2 P (P–O–P 127 to 134°). Through their 4 O, P3 and P4 each share corners with 2 Sb and 2 P (P–O–P 127 to 146°).", "Another structure of this formula, one from the Materials Project in space group C2/c, lies 31 meV per atom below the crystal. That structure has a formation energy of −2.040 eV per atom and 12.2 Å³ per atom, and is listed with 34 atoms in its primitive cell. On its own mesh of k-points, that structure's gap is 0.5 eV in r²SCAN (a full calculation may find another magnetic order, and a gap that differs by about 1 eV).", "The magnetic order is undecided, since a rougher run with opposed spins, which are slight within the atomic spheres, ended near or below parallel spins and wasn't followed up.", "The band gap runs from the top of the valence bands at the zone-boundary point k = (0.5, 0, −0.5) in the majority spin to the bottom of the conduction bands at Γ in the other. The least direct gap within one spin lies at Γ. Here k is in the reciprocal axes of the conventional cell.", "Where a spin is spread over several atoms, as here, the gap in r²SCAN was typically about half of HSE06's in our tests.", "By the formula's charges, its Sb has a partly filled s shell, so in the real crystal those ions may split into two valences, and have no moments. In our tests the lowest forms of BaBiO₃, SrBiO₃ and BiO₂ had two Bi sites and no moments."]}, "run_times": {"relaxation_and_ground_state": ["The learned potential PET-MAD, first guess at the structure, which DFT may not use (34 atoms): 34 s on 4 vCPUs (Intel Xeon).", "r²SCAN single point, 16 runs: from 11 s (34 atoms, 36 k-points, spin-polarised, light settings) to 91 s (34 atoms, 180 k-points) on 16 vCPUs, summing to 8.8 min.", "r²SCAN single point (34 atoms, 24 k-points, light settings): 32 s on 4 vCPUs (Intel Xeon).", "r²SCAN relaxation, 4 runs (34 atoms): from 19 s (80 k-points, 3 steps) to 71 s (40 k-points, 9 steps) on 16 vCPUs, summing to 3.5 min.", "r²SCAN single point with band energies, 3 runs (34 atoms, spin-polarised): from 16 s (24 k-points, bands at 17 k-points) to 2.4 min (80 k-points, bands at 36 k-points) on 16 vCPUs, summing to 4.2 min.", "r²SCAN+SOC single point with band energies (34 atoms, 24 k-points, bands at 17 k-points): 79 s on 16 vCPUs (Intel Xeon).", "Together these used 4.8 vCPU-hours."]}}